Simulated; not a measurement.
{"material": "TaCr₂ on GaN(000-1)", "family": "contacts to nitride semiconductors", "design": {"semiconductor": "GaN", "face": "(000-1)", "contact": "TaCr2"}, "name": "TaCr₂ on GaN(000-1)", "semiconductor": "GaN", "semiconductor_face": "(000-1)", "contact": "TaCr2", "contact_structure": "relaxed from COD 1527318", "contact_space_group": "P6_3/mmc", "spin": "none, so any magnetic order is left out", "terminating_element": null, "segregated_element": null, "method": "Periodic cells of alternating semiconductor and contact, each with two interfaces and its own orientation of the contact, which takes the strain. The learned potential PET-MAD chose each cell's endings and arrangement. Our DFT code then relaxed all but the semiconductor's middle in r²SCAN (PAW, 480 eV). A barrier joins r²SCAN's Fermi level to the bulk's HSE06 band edges through the electrostatic potential in that middle, with spin–orbit coupling in the valence edge. It is the named face's, and the interface energy is the mean of that face's and the opposite one's. The interface energy is against the bulk semiconductor and the strained contact, whose strain energy is the learned potential's, at the chemical potentials given, which are in the middle of any range that is left free, and against the pure element for any added atoms. That with no reservoir has each cell at the potentials that favour it least, of those that the two crystals allow. A relaxation has settled once its forces are under 0.12 eV/Å and the next step promises under 0.03 eV, or once they are under 0.35 eV/Å and two steps have gained under 0.03 eV.", "check_against_measurements": {"summary": "This method failed its comparison with measurements on such contacts. Against published electron barriers of 13 contacts on GaN and AlN, it was 1.16 eV off (root mean square), though studies of n-type and p-type layers differ by more than that among themselves. Within one study, the difference between two contacts was 1.00 eV off, which is worse than the 0.42 eV of predicting none. AlGaN₂, BN, most compounds and interface energies are unchecked. That comparison came before the search was made to favour stoichiometric faces, and a rerun of most of its cases was still worse than predicting none. The calculated gaps of GaN and AlN are 3.15 and 5.61 eV, against a measured 3.43 (Liu et al., MRS Proceedings) and 6.02 (Physical Review B 82, 075208, 2010). So these values are this method's, and aren't known to be a real contact's.", "properties": {}}, "notes": ["with one cell, the barrier is that of the arrangement found, and another search could give a different one", "on this polar face the barrier is rough, as the potential's slope in the semiconductor's middle is followed in a straight line to the face", "every interface is clean and at 0 K; the search lets the outer 3 to 4 Å of each crystal mix, which for a reactive metal can take up most or all of the contact, as that may be only 11 Å thick", "the search is short and can miss the lowest arrangement, and the barriers have no image lowering or band bending", "the k-mesh is shifted to leave out the zone's centre, so states at a band's very edge aren't sampled; a negative barrier means that the Fermi level lies in the band, and its size is rough", "VASP supplied the band edges' small steps from the k-mesh to the true extrema, and the spin–orbit shift", "in choosing the cells, any more or less N than a stoichiometric face has was priced at whichever end of the semiconductor's range of chemical potentials favours it least", "the search could add or remove outer atoms, so the element that meets the contact needn't be the one that usually ends this face"], "caution": "Some of these results are doubtful; see the notes after them.", "electron_barrier_eV": 0.53, "hole_barrier_eV": 2.62, "hse06_band_gap_eV": 3.15, "interface_energy_J_per_m2": 1.3, "interface_energy_with_no_reservoir_J_per_m2": 2.0, "values_are": "means over the cells", "cells_without_a_result": 0, "barrier_standard_error_eV": 0.27, "barrier_standard_error_is": "from the 0.27 eV by which such a contact's cells usually scatter", "chemical_potentials_against_the_elements_eV": {"Ga": -0.65, "N": -0.65, "Ta": -0.16, "Cr": -0.08}, "cells": [{"contact_face": "(0001)", "contact_strains_percent": [0.0, 0.0], "area_angstrom2": 61.6, "formula": "Cr52Ga55N62Ta31", "electron_barrier_eV": 0.53, "hole_barrier_eV": 2.62, "interface_energy_J_per_m2": 1.3, "rough_electron_barrier_at_the_opposite_face_eV": 0.42, "k_mesh": [4, 4, 1], "largest_force_eV_per_angstrom": 0.116, "relaxation_settled": true, "thickest_mixed_layer_angstrom": 1.5, "contact_atoms": 83, "contact_atoms_over_3.6_angstrom_from_the_semiconductors": 53, "structure_from_the_learned_potential": {"lattice_angstrom": [[6.377, 5.523, 0.0], [-7.971, 2.761, 0.0], [-6.113, -1.099, 39.951]], "species": ["Cr", "Cr", "Cr", "Cr", "Cr", "Cr", "Cr", "Cr", "Cr", "Ta", "Ta", "Ta", "Cr", "Cr", "Cr", "Ta", "Ta", "Ta", "N", "N", "N", "N", "N", "N", "Cr", "Ga", "N", "Ga", "Ga", "Ga", "Ga", "N", "N", "N", "N", "Ga", "N", "N", "Ga", "Ga", "Ga", "Ga", "Ga", "Ga", "Ga", "Ga", "N", "N", "N", "N", "N", "N", "N", "Ga", "Ga", "Ga", "Ga", "Ga", "Ga", "Ga", "N", "N", "N", "N", "N", "N", "N", "Ga", "Ga", "Ga", "Ga", "Ga", "Ga", "Ga", "N", "N", "N", "N", "N", "N", "N", "Ga", "Ga", "Ga", "Ga", "Ga", "Ga", "Ga", "N", "N", "N", "N", "N", "N", "N", "Ga", "Ga", "Ga", "Ga", "Ga", "Ga", "Ga", "N", "N", "N", "N", "N", "N", "N", "Ga", "Ga", "Ga", "Ga", "Ga", "Ga", "Ga", "N", "N", "N", "N", "N", "N", "N", "Ga", "Ga", "Ga", "Ga", "Ga", "Ga", "Ta", "N", "N", "N", "N", "N", "N", "N", "Ta", "Ta", "Ta", "Cr", "Cr", "Cr", "Ta", "Ta", "Ta", "Cr", "Cr", "Cr", "Cr", "Cr", "Cr", "Cr", "Cr", "Cr", "Ta", "Ta", "Ta", "Cr", "Cr", "Cr", "Ta", "Ta", "Ta", "Cr", "Cr", "Cr", "Cr", "Cr", "Cr", "Cr", "Cr", "Cr", "Ta", "Ta", "Ta", "Cr", "Cr", "Cr", "Ta", "Ta", "Ta", "Cr", "Cr", "Cr", "Cr", "Cr", "Cr", "Cr", "Cr", "Cr", "Ta", "Ta", "Ta", "Cr", "Cr", "Cr", "Ta", "Ta", "Ta"], "cartesian_positions_angstrom": [[0.607, 1.575, -13.264], [-0.207, 5.674, -13.254], [-4.94, 4.788, -13.232], [-1.024, 3.353, -13.27], [-5.778, 2.44, -13.206], [2.155, 6.17, -13.218], [3.828, 4.329, -13.262], [-1.814, 1.137, -13.23], [-2.596, 5.208, -13.255], [1.473, 3.929, -11.81], [-1.843, 7.618, -11.762], [-3.45, 2.875, -11.489], [-6.017, 3.807, -11.121], [-1.169, 4.65, -11.116], [3.452, 5.695, -10.997], [0.618, 6.643, -10.84], [-0.625, 1.993, -10.906], [-3.71, 5.707, -10.9], [2.854, 4.162, -10.021], [-1.586, 6.25, -10.144], [-4.382, 4.108, -9.916], [0.146, 3.756, -10.048], [5.026, 5.941, -10.015], [2.352, 6.893, -9.946], [1.753, 2.629, -9.692], [-1.59, 6.429, -8.18], [-3.179, 5.524, -7.504], [-1.559, 0.866, -8.113], [-0.053, 3.737, -8.06], [1.715, 6.491, -8.064], [-3.351, 3.695, -8.192], [1.58, 2.755, -7.518], [-1.67, 2.771, -7.599], [0.047, 5.568, -7.52], [-1.602, 8.222, -7.431], [3.213, 3.773, -7.945], [-4.82, 2.755, -7.382], [3.234, 5.56, -7.378], [-6.408, 3.508, -8.162], [-4.789, 2.765, -5.462], [-3.172, 5.514, -5.513], [-1.615, 2.762, -5.549], [0.014, 5.537, -5.52], [0.005, -0.017, -5.487], [1.586, 2.743, -5.508], [3.202, 5.536, -5.44], [-6.386, 3.682, -4.869], [3.189, 3.668, -4.896], [-3.184, 3.682, -4.886], [-1.587, 6.428, -4.882], [-1.577, 0.935, -4.882], [-0.01, 3.681, -4.927], [1.594, 6.441, -4.863], [-6.377, 3.682, -2.917], [3.188, 3.682, -2.917], [-3.188, 3.682, -2.917], [-1.594, 6.443, -2.917], [-1.594, 0.92, -2.917], [0.0, 3.682, -2.917], [1.594, 6.443, -2.917], [-4.783, 2.761, -2.277], [-3.188, 5.522, -2.277], [-1.594, 2.761, -2.277], [0.0, 5.522, -2.277], [0.0, 0.0, -2.277], [1.594, 2.761, -2.277], [3.188, 5.522, -2.277], [-4.783, 2.761, -0.32], [-3.188, 5.522, -0.32], [-1.594, 2.761, -0.32], [0.0, 5.522, -0.32], [0.0, 0.0, -0.32], [1.594, 2.761, -0.32], [3.188, 5.522, -0.32], [-6.377, 3.682, 0.32], [3.188, 3.682, 0.32], [-3.188, 3.682, 0.32], [-1.594, 6.443, 0.32], [-1.594, 0.92, 0.32], [0.0, 3.682, 0.32], [1.594, 6.443, 0.32], [-6.377, 3.682, 2.277], [3.188, 3.682, 2.277], [-3.188, 3.682, 2.277], [-1.594, 6.443, 2.277], [-1.594, 0.92, 2.277], [0.0, 3.682, 2.277], [1.594, 6.443, 2.277], [-4.783, 2.761, 2.917], [-3.188, 5.522, 2.917], [-1.594, 2.761, 2.917], [0.0, 5.522, 2.917], [0.0, 0.0, 2.917], [1.594, 2.761, 2.917], [3.188, 5.522, 2.917], [-4.776, 2.764, 4.854], [-3.184, 5.528, 4.852], [-1.581, 2.769, 4.858], [-0.01, 5.517, 4.858], [-0.006, 0.001, 4.849], [1.59, 2.776, 4.858], [3.191, 5.519, 4.847], [-6.382, 3.688, 5.481], [3.197, 3.68, 5.528], [-3.175, 3.692, 5.514], [-1.6, 6.448, 5.535], [-1.601, 0.924, 5.511], [0.0, 3.688, 5.563], [1.592, 6.431, 5.492], [-6.395, 3.706, 7.392], [1.584, 6.408, 7.406], [-1.619, 0.923, 7.435], [-3.151, 3.696, 7.438], [3.203, 3.672, 7.457], [-1.603, 6.468, 7.469], [0.003, 3.694, 7.524], [-4.778, 2.756, 7.957], [-1.607, 2.732, 8.157], [-0.006, 0.045, 8.097], [3.168, 5.506, 8.125], [1.631, 2.749, 8.117], [-0.021, 5.579, 8.161], [-3.177, 5.516, 8.226], [-4.819, 2.713, 9.797], [6.258, 5.548, 10.028], [3.284, 5.581, 10.064], [-1.567, 2.721, 10.117], [1.612, 2.674, 10.054], [0.051, 5.58, 10.116], [-3.232, 5.54, 10.338], [0.074, 3.724, 10.445], [-6.338, 3.565, 10.662], [-3.245, 3.554, 10.744], [1.631, 6.528, 10.745], [3.061, 3.695, 11.007], [-1.541, 5.913, 11.422], [-0.937, 1.56, 11.647], [4.867, 4.794, 12.194], [-4.665, 2.74, 12.399], [0.037, 3.567, 12.47], [2.144, 5.606, 12.535], [0.749, 0.957, 12.55], [-2.538, 4.52, 12.639], [2.79, 2.851, 13.168], [-0.548, 6.402, 13.234], [-2.044, 1.792, 13.376], [1.134, 4.588, 14.715], [-2.868, 6.016, 14.689], [-6.024, 3.219, 14.703], [3.546, 5.047, 14.714], [1.902, 6.896, 14.72], [5.922, 5.493, 14.722], [-3.688, 3.667, 14.751], [-1.256, 4.119, 14.785], [0.366, 2.287, 14.778], [-2.064, 1.822, 16.291], [-0.464, 6.43, 16.234], [2.74, 2.766, 16.215], [-2.59, 4.594, 16.702], [0.605, 0.916, 16.701], [2.187, 5.51, 16.689], [-4.72, 2.753, 17.204], [4.852, 4.589, 17.212], [0.073, 3.675, 17.225], [-2.322, 3.188, 18.733], [-0.726, 7.796, 18.716], [2.466, 4.11, 18.72], [3.266, 6.443, 18.728], [-1.51, 5.529, 18.724], [1.685, 1.851, 18.719], [-0.746, 1.377, 18.731], [0.842, 5.984, 18.722], [-3.936, 5.061, 18.719], [-4.716, 2.753, 20.239], [4.85, 4.593, 20.243], [0.069, 3.673, 20.244], [-2.589, 4.591, 20.722], [0.599, 0.912, 20.72], [2.194, 5.514, 20.721], [-2.058, 1.83, 21.202], [-0.464, 6.435, 21.2], [2.725, 2.752, 21.204], [-6.025, 3.208, 22.719], [3.544, 5.045, 22.731], [-1.237, 4.127, 22.717], [-3.667, 3.662, 22.718], [5.889, 5.494, 22.732], [1.116, 4.582, 22.719], [1.924, 6.915, 22.717], [-2.861, 5.996, 22.733], [0.33, 2.312, 22.722], [-2.056, 1.826, 24.216], [-0.468, 6.435, 24.219], [2.725, 2.757, 24.232], [-2.587, 4.594, 24.742], [0.593, 0.909, 24.733], [2.198, 5.511, 24.747], [-4.706, 2.751, 25.171], [4.829, 4.581, 25.267], [0.07, 3.679, 25.189]]}, "structure_relaxed_in_r2scan": {"lattice_angstrom": [[6.377, 5.523, 0.0], [-7.971, 2.761, 0.0], [-6.15, -1.135, 39.982]], "species": ["Cr", "Cr", "Cr", "Cr", "Cr", "Cr", "Cr", "Cr", "Cr", "Ta", "Ta", "Ta", "Cr", "Cr", "Cr", "Ta", "Ta", "Ta", "N", "N", "N", "N", "N", "N", "Cr", "Ga", "N", "Ga", "Ga", "Ga", "Ga", "N", "N", "N", "N", "Ga", "N", "N", "Ga", "Ga", "Ga", "Ga", "Ga", "Ga", "Ga", "Ga", "N", "N", "N", "N", "N", "N", "N", "Ga", "Ga", "Ga", "Ga", "Ga", "Ga", "Ga", "N", "N", "N", "N", "N", "N", "N", "Ga", "Ga", "Ga", "Ga", "Ga", "Ga", "Ga", "N", "N", "N", "N", "N", "N", "N", "Ga", "Ga", "Ga", "Ga", "Ga", "Ga", "Ga", "N", "N", "N", "N", "N", "N", "N", "Ga", "Ga", "Ga", "Ga", "Ga", "Ga", "Ga", "N", "N", "N", "N", "N", "N", "N", "Ga", "Ga", "Ga", "Ga", "Ga", "Ga", "Ga", "N", "N", "N", "N", "N", "N", "N", "Ga", "Ga", "Ga", "Ga", "Ga", "Ga", "Ta", "N", "N", "N", "N", "N", "N", "N", "Ta", "Ta", "Ta", "Cr", "Cr", "Cr", "Ta", "Ta", "Ta", "Cr", "Cr", "Cr", "Cr", "Cr", "Cr", "Cr", "Cr", "Cr", "Ta", "Ta", "Ta", "Cr", "Cr", "Cr", "Ta", "Ta", "Ta", "Cr", "Cr", "Cr", "Cr", "Cr", "Cr", "Cr", "Cr", "Cr", "Ta", "Ta", "Ta", "Cr", "Cr", "Cr", "Ta", "Ta", "Ta", "Cr", "Cr", "Cr", "Cr", "Cr", "Cr", "Cr", "Cr", "Cr", "Ta", "Ta", "Ta", "Cr", "Cr", "Cr", "Ta", "Ta", "Ta"], "cartesian_positions_angstrom": [[0.622, 1.561, -13.218], [-0.209, 5.701, -13.264], [-4.929, 4.786, -13.215], [-1.004, 3.365, -13.247], [-5.783, 2.468, -13.174], [2.166, 6.176, -13.2], [3.804, 4.34, -13.264], [-1.8, 1.137, -13.227], [-2.588, 5.227, -13.263], [1.436, 3.935, -11.799], [-1.874, 7.627, -11.724], [-3.437, 2.846, -11.49], [-6.042, 3.827, -11.014], [-1.193, 4.619, -11.154], [3.405, 5.668, -11.029], [0.601, 6.612, -10.849], [-0.687, 1.977, -10.883], [-3.749, 5.682, -10.975], [2.9, 4.149, -9.963], [-1.535, 6.221, -10.161], [-4.263, 4.081, -9.899], [0.1, 3.705, -10.018], [5.015, 5.917, -9.997], [2.337, 6.896, -9.956], [1.738, 2.674, -9.672], [-1.591, 6.424, -8.195], [-3.178, 5.53, -7.483], [-1.553, 0.86, -8.124], [-0.065, 3.735, -8.048], [1.719, 6.507, -8.09], [-3.363, 3.696, -8.18], [1.583, 2.758, -7.51], [-1.674, 2.768, -7.57], [0.049, 5.571, -7.512], [-1.605, 8.215, -7.424], [3.225, 3.789, -7.968], [-4.836, 2.755, -7.374], [3.23, 5.576, -7.366], [-6.424, 3.466, -8.255], [-4.799, 2.768, -5.474], [-3.173, 5.518, -5.519], [-1.62, 2.761, -5.559], [0.012, 5.539, -5.531], [0.007, -0.017, -5.501], [1.589, 2.739, -5.531], [3.2, 5.539, -5.447], [-6.39, 3.686, -4.855], [3.187, 3.671, -4.881], [-3.188, 3.683, -4.871], [-1.586, 6.43, -4.864], [-1.577, 0.936, -4.865], [-0.008, 3.68, -4.914], [1.592, 6.443, -4.851], [-6.377, 3.682, -2.917], [3.188, 3.682, -2.917], [-3.188, 3.682, -2.917], [-1.594, 6.443, -2.917], [-1.594, 0.92, -2.917], [0.0, 3.682, -2.917], [1.594, 6.443, -2.917], [-4.783, 2.761, -2.277], [-3.188, 5.522, -2.277], [-1.594, 2.761, -2.277], [0.0, 5.522, -2.277], [0.0, 0.0, -2.277], [1.594, 2.761, -2.277], [3.188, 5.522, -2.277], [-4.783, 2.761, -0.32], [-3.188, 5.522, -0.32], [-1.594, 2.761, -0.32], [0.0, 5.522, -0.32], [0.0, 0.0, -0.32], [1.594, 2.761, -0.32], [3.188, 5.522, -0.32], [-6.377, 3.682, 0.32], [3.188, 3.682, 0.32], [-3.188, 3.682, 0.32], [-1.594, 6.443, 0.32], [-1.594, 0.92, 0.32], [0.0, 3.682, 0.32], [1.594, 6.443, 0.32], [-6.377, 3.682, 2.277], [3.188, 3.682, 2.277], [-3.188, 3.682, 2.277], [-1.594, 6.443, 2.277], [-1.594, 0.92, 2.277], [0.0, 3.682, 2.277], [1.594, 6.443, 2.277], [-4.783, 2.761, 2.917], [-3.188, 5.522, 2.917], [-1.594, 2.761, 2.917], [0.0, 5.522, 2.917], [0.0, 0.0, 2.917], [1.594, 2.761, 2.917], [3.188, 5.522, 2.917], [-4.779, 2.761, 4.869], [-3.186, 5.525, 4.866], [-1.582, 2.765, 4.875], [-0.008, 5.514, 4.875], [-0.006, -0.004, 4.868], [1.594, 2.771, 4.875], [3.19, 5.515, 4.866], [-6.38, 3.684, 5.48], [3.199, 3.677, 5.521], [-3.182, 3.69, 5.495], [-1.6, 6.441, 5.525], [-1.6, 0.92, 5.491], [0.006, 3.684, 5.539], [1.592, 6.434, 5.487], [-6.396, 3.704, 7.417], [1.591, 6.402, 7.429], [-1.619, 0.928, 7.443], [-3.152, 3.696, 7.442], [3.203, 3.678, 7.483], [-1.598, 6.455, 7.487], [-0.001, 3.688, 7.529], [-4.778, 2.757, 7.965], [-1.606, 2.754, 8.087], [-0.007, 0.032, 8.063], [3.176, 5.507, 8.103], [1.627, 2.754, 8.107], [-0.009, 5.555, 8.13], [-3.179, 5.508, 8.212], [-4.816, 2.716, 9.821], [6.277, 5.487, 10.038], [3.346, 5.74, 10.093], [-1.609, 2.55, 10.112], [1.595, 2.696, 10.077], [0.003, 5.549, 10.144], [-3.22, 5.53, 10.362], [0.0, 3.674, 10.467], [-6.327, 3.586, 10.665], [-3.242, 3.525, 10.792], [1.588, 6.509, 10.758], [3.106, 3.705, 10.996], [-1.612, 5.816, 11.567], [-0.841, 1.545, 11.835], [4.885, 4.752, 12.256], [-4.697, 2.667, 12.42], [0.003, 3.525, 12.524], [2.127, 5.575, 12.567], [0.794, 0.88, 12.571], [-2.648, 4.471, 12.702], [2.757, 2.821, 13.187], [-0.604, 6.365, 13.32], [-2.064, 1.747, 13.438], [1.118, 4.564, 14.757], [-2.916, 5.963, 14.741], [-6.073, 3.2, 14.732], [3.533, 4.994, 14.758], [1.868, 6.842, 14.754], [5.876, 5.437, 14.79], [-3.711, 3.618, 14.775], [-1.283, 4.083, 14.832], [0.356, 2.259, 14.825], [-2.078, 1.784, 16.34], [-0.494, 6.397, 16.296], [2.714, 2.733, 16.264], [-2.611, 4.556, 16.77], [0.577, 0.884, 16.774], [2.17, 5.471, 16.753], [-4.741, 2.722, 17.235], [4.828, 4.552, 17.263], [0.055, 3.647, 17.274], [-2.342, 3.148, 18.768], [-0.749, 7.757, 18.764], [2.441, 4.081, 18.764], [3.243, 6.414, 18.773], [-1.53, 5.492, 18.775], [1.669, 1.82, 18.761], [-0.774, 1.34, 18.779], [0.813, 5.956, 18.765], [-3.963, 5.023, 18.761], [-4.742, 2.723, 20.278], [4.826, 4.56, 20.294], [0.044, 3.645, 20.293], [-2.614, 4.565, 20.773], [0.576, 0.887, 20.764], [2.166, 5.485, 20.77], [-2.086, 1.802, 21.241], [-0.488, 6.413, 21.243], [2.701, 2.729, 21.24], [-6.044, 3.182, 22.758], [3.523, 5.019, 22.778], [-1.258, 4.101, 22.76], [-3.697, 3.628, 22.758], [5.862, 5.468, 22.774], [1.089, 4.559, 22.77], [1.894, 6.893, 22.765], [-2.883, 5.981, 22.781], [0.303, 2.296, 22.764], [-2.086, 1.788, 24.269], [-0.5, 6.414, 24.282], [2.701, 2.728, 24.279], [-2.618, 4.562, 24.751], [0.563, 0.892, 24.747], [2.171, 5.476, 24.778], [-4.732, 2.714, 25.222], [4.808, 4.545, 25.309], [0.033, 3.646, 25.244]]}}], "notes_on_the_results": {"notes": ["in cell 1 one or more of the contact's atoms have at least four N neighbours, as in their nitride, which the mixed layer's thickness can miss; the barrier is that of this reacted interface", "in cell 1 the two interfaces together hold much more N than the semiconductor's formula gives, as the search could add and remove atoms; a real contact with less N to draw on could have another barrier", "the search could add or remove atoms at the chemical potentials given, as if from a reservoir, and the interface energy includes what that gained; had the two crystals been their only source, with pure elements left over, the same cells would give 2.00 J/m², or less if those elements reacted in turn"]}, "run_times": ["structure search with the learned potential PET-MAD (200 atoms): 1,130 s on 16 vCPUs (AMD EPYC).", "r²SCAN relaxation in our DFT code (200 atoms): 504 s on 16 vCPUs (AMD EPYC).", "r²SCAN single point in our DFT code (200 atoms): 1,493 s on 60 vCPUs (Intel Xeon)."]}